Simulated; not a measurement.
{"formula": "BaPt2Ge2", "space_group": "I4/mmm", "property": "Bader charges", "method": {"name": "r²SCAN, with Bader's analysis of the density", "program": "our DFT code", "known_error": "In our tests on over 100 crystals, our DFT code's and VASP's mean charges of an element differed by 0.01 e in the median, and by about 0.3 e at most, in perchlorates, where our DFT code's match a calculation with all the electrons."}, "notes": ["A Bader charge is not an oxidation state: in a salt it's usually smaller, and in an alloy it also counts how the atoms share the space.", "Our own script averages the atoms' charges, and gives any maximum of the density on a bond between two like atoms of a non-metal or metalloid to those atoms.", "Electrons between the atoms, as in an electride, count as an atom's unless the density has a maximum there.", "The values leave out spin–orbit coupling."], "structure": {"cell": {"a": 4.561, "c": 10.347}, "sites": [["Ba", "2a", 0, 0, 0], ["Pt", "4e", 0, 0, 0.3563], ["Ge", "4d", 0, 0.5, 0.25]], "relaxed_in": "r²SCAN", "starting_structure": "a calculated one from the Alexandria database"}, "values": {"mean_charges_e": {"Ba": 1.33, "Pt": -1.01, "Ge": 0.35}, "mean_basin_volumes_Å3": {"Ba": 24.3, "Pt": 25.0, "Ge": 16.7}}, "ground_state": {"method": "r²SCAN", "program": "our DFT code", "energy_above_hull_meV_per_atom": 81, "magnetic_order": "none"}, "notes_on_the_results": {"notes": ["The remaining notes are on the crystal's structure and ground state.", "The crystal lies 81 meV per atom above another structure of this formula, one from OQMD in space group C2/c."]}, "run_times": {"this_property": ["Our DFT code, r²SCAN single point with Bader charges (5 atoms, 864 k-points): 23 s on 4 vCPUs (Intel Xeon)."]}}